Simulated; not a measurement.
{"formula": "RbNp2Br7", "space_group": "Cmmm", "property": "magnetic ground state among collinear orders", "method": {"name": "r²SCAN+rVV10", "program": "dft", "known_error": "On compounds of Ce, Yb and the actinides in our tests, it told rightly whether a magnet has a net moment or is an antiferromagnet in 29 of 41, and gave moments to 30 of 43 that have no magnetic order."}, "notes": ["The moments are spins alone, and a site's is that within a sphere whose radius is about 0.4 of its atom's shortest bond.", "The values with spin–orbit coupling rest on a further run, with no atom moved and the spins started along c. All the others leave it out. A small change in an actinide's spin doesn't show that the coupling matters little.", "A partly filled 5f shell has several states in r²SCAN, and a calculation can end in one that is up to 0.1 eV per atom above the lowest, with another gap and another ranking of the magnetic orders. An order of the 5f electrons can distort a crystal far more here than it really does: in our tests it strained a cubic one by 3.5%.", "The moments on neptunium are the spins alone, without the orbital moment, which opposes the spin and is usually as large or larger. The real moments on neptunium, and their order, may be quite different, or they may vanish.", "r²SCAN puts the filled 5f levels of neptunium too high and the empty ones too low, so the real gap may be much wider than r²SCAN's, as it was by 1.5 to 2 eV in our tests of three dioxides."], "caution": "Some of these results are doubtful; see the notes after them.", "structure": {"cell": {"a": 9.101, "b": 14.059, "c": 11.306}, "sites": [["Rb", "2a", 0, 0, 0], ["Rb", "2d", 0, 0, 0.5], ["Np", "8n", 0, 0.3042, 0.2503], ["Br", "4i", 0, 0.3417, 0], ["Br", "4j", 0, 0.252, 0.5], ["Br", "4l", 0, 0.5, 0.3416], ["Br", "16r", 0.1892, 0.1318, 0.2268]], "relaxed_in": "r²SCAN+rVV10", "starting_structure": "a calculated one from the Alexandria database"}, "values": {"magnetic_order": "ferromagnetic", "kind_of_order_is_decided_in_this_method": false, "net_moment_μB_per_formula_unit": 8.0, "magnetisation_T": 0.26, "site_moments_μB": {"Np": 3.76}, "with_spin_orbit": {"sizes_of_spin_moments_μB": {"Np": 3.62}, "net_spin_moment_μB_per_formula_unit": 7.76}, "without_it_on_the_same_k_points": {"sizes_of_spin_moments_μB": {"Np": 3.76}, "net_spin_moment_μB_per_formula_unit": 8.0}}, "ground_state": {"method": "r²SCAN+rVV10", "program": "dft", "energy_above_hull_meV_per_atom": 70}, "notes_on_the_results": {"notes": ["By their coarse meshes of k-points, the list's energies can be several meV off.", "The runs in the list of orders had another structure, spin state or filling of the orbitals than the ground state, so their energies don't measure the coupling of its spins.", "The crystal's relaxation began in space group Cmmm with 10 atoms in the primitive cell, and didn't keep that symmetry.", "The magnetic order is undecided, since the lowest states are too close to rank with confidence. One of them has opposed spins and no net moment, and the values are for another. The pairs that Br bridges at over 140° are Np–Br–Np at 5.65 Å (151 to 159°).", "This is the lowest state found from 20 collinear starts. The list's distances and energies, per Np, are from rougher runs with fewer k-points, on one structure from earlier in the search, far from the final one. With the two compared states relaxed and with the full k-points, the best other state (spins opposed in none of the pairs at 4.80 Å, none at 5.50 Å and half at 5.65 Å) lies within 0.1 meV per Np of it. The gap depends on the order: in r²SCAN+rVV10 and on the same k-points, another state, with opposed spins and no net moment, has a gap that is 0.08 eV wider. In the rougher runs, an opposed order at +1.1 meV per Np has a gap in r²SCAN+rVV10 that is 0.26 eV wider than parallel spins'. The list leaves out further states, from +46 up.", "Parallel spins gain 125 meV per Np by a distortion that changes the crystal's symmetry, to which an opposed order led, and the comparison allows for that. Much of that gain may come from another filling of the f orbitals, and not from the atoms' moves."]}}